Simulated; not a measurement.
{"formula": "ZnAlF5·2H2O", "space_group": "Imma", "property": "elastic stiffness", "method": {"name": "r²SCAN, from the stresses under strains of about 1% with the atoms relaxed, at 0 K", "program": "dft", "known_error": "In our tests of r²SCAN on semiconductors and insulators without moments, the bulk modulus was typically 6% from the measured one (167 crystals), and the shear modulus 4%, mostly too high (57)."}, "notes": ["The constants are the independent ones, in Voigt's notation, with x along a and y in the plane of a and b.", "The first three moduli are a polycrystal's, as Hill's means of Reuss's and Voigt's bounds, and they give the sound speeds and the Debye temperature. The hydrostatic bulk modulus is a single crystal's, in the limit of zero pressure. The minimum conductivity is Cahill's estimate of what vibrations alone would carry in the same solid fully disordered, at high temperature, and isn't the crystal's.", "An elastically stable crystal can still have unstable vibrations.", "The remaining notes are on the crystal's structure and ground state.", "The gap in r²SCAN is typically 20 to 30% too narrow, by our tests."], "values": {"bulk_modulus_GPa": 74.8, "shear_modulus_GPa": 37.7, "young_modulus_GPa": 96.9, "poisson_ratio": 0.28, "elastically_stable": true, "elastic_constants_GPa": {"C11": 171, "C12": 60.5, "C13": 55.2, "C22": 107, "C23": 51.9, "C33": 88.1, "C44": 41.1, "C55": 43.3, "C66": 45.9}, "density_g_per_cm3": 3.08, "hydrostatic_bulk_modulus_GPa": 71.7, "bulk_modulus_bounds_GPa": [71.7, 77.9], "shear_modulus_bounds_GPa": [36.2, 39.3], "universal_anisotropy_index": 0.52, "bulk_over_shear_modulus": 1.98, "young_moduli_along_x_y_z_GPa": [126, 71.1, 58.1], "linear_compressibilities_along_x_y_z_per_TPa": [1.78, 4.7, 7.47], "longitudinal_sound_speed_km_per_s": 6.37, "transverse_sound_speed_km_per_s": 3.5, "mean_sound_speed_km_per_s": 3.9, "debye_temperature_K": 553, "minimum_lattice_thermal_conductivity_W_per_m_K": 1.7}, "structure": {"cell": {"a": 7.183, "b": 10.399, "c": 6.44}, "sites": [["Zn", "4a", 0, 0, 0], ["Al", "4c", 0.25, 0.25, 0.25], ["O", "8h", 0, 0.0687, 0.7067], ["H", "16j", 0.1082, 0.0905, 0.6231], ["F", "4e", 0, 0.25, 0.3131], ["F", "16j", 0.2131, 0.1277, 0.0571]], "relaxed_in": "r²SCAN", "starting_structure": "a calculated one from the Materials Project"}, "ground_state": {"method": "r²SCAN", "program": "dft", "energy_above_hull_meV_per_atom": 0, "magnetic_order": "none"}, "run_times": {"this_property": ["r²SCAN relaxation in a fixed cell for the elastic constants, 7 runs (26 atoms, 72 k-points): from 9 s (3 steps) to 21 s (6 steps) on 16 vCPUs (AMD EPYC), summing to 1.9 min."]}}